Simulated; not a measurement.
{"formula": "La2MgCoTe", "space_group": "P4/mmm", "property": "plasma frequency and Fermi velocity", "method": {"name": "r²SCAN+rVV10", "program": "The DFT code and BoltzTraP2 26.3.1", "known_error": "In our tests on 28 metals, its plasma frequencies missed the measured ones by 13% in the median and were mostly too high, most of all in the magnets Fe and FeSn, at 1.7 and 2.6 times the measured."}, "notes": ["BoltzTraP2 interpolated the bands from 384 irreducible k-points. The sums over the Fermi surface are at 300 K, without spin–orbit coupling. The plasma frequency is Drude's, unscreened. All electrons are taken to have one mean free path λ, which isn't calculated. Correlations that make electrons heavier are left out.", "The remaining notes are on the crystal's structure and ground state.", "r²SCAN puts the magnetic metals Cr, Fe and Co too low in energy beside many of their compounds, so this crystal's energy above the hull may be too high."], "structure": {"cell": {"a": 5.143, "c": 4.96}, "sites": [["La", "2e", 0, 0.5, 0.5], ["Mg", "1a", 0, 0, 0], ["Co", "1b", 0, 0, 0.5], ["Te", "1c", 0.5, 0.5, 0]], "relaxed_in": "r²SCAN+rVV10", "starting_structure": "a calculated one from the Alexandria database"}, "values": {"plasma_frequency_eV": 3.56, "rms_fermi_velocity_1e5_m_per_s": 5.32, "resistivity_times_mean_free_path_1e-16_ohm_m2": 22.4, "lowest_plasma_frequency_eV": 3.49, "highest_plasma_frequency_eV": 3.59, "resistivity_times_mean_free_path_along_best_axis_1e-16_ohm_m2": 20.2, "resistivity_times_mean_free_path_along_worst_axis_1e-16_ohm_m2": 23.7}, "ground_state": {"method": "r²SCAN+rVV10", "program": "dft", "energy_above_hull_meV_per_atom": 134, "magnetic_order": "none"}, "notes_on_the_results": {"notes": ["The plasma frequency is 3.59 eV in the ab plane and 3.49 along c, with a root mean square of 3.56. On their own k-mesh, these sums have 0.45 states per eV and atom at the Fermi level.", "The resistivity times λ is 23.7 × 10⁻¹⁶ Ω m² in the ab plane and 20.2 along c, with a harmonic mean of 22.4."]}, "run_times": {"this_property": ["r²SCAN+rVV10 single point with band energies, 2 runs (5 atoms, 320 k-points): 14 s (bands at 70 k-points) and 15 s (bands at 150 k-points) on 4 vCPUs (AMD EPYC).", "r²SCAN+rVV10 single point with band energies, 3 runs (5 atoms, 320 k-points): from 8 s (bands at 384 k-points) to 11 s (bands at 320 k-points) on 16 vCPUs (AMD EPYC), summing to 29 s.", "BoltzTraP2, band interpolation and Boltzmann transport, 3 runs (5 atoms, 4 bands): from 4 s (70 irreducible k-points) to 5 s (384 irreducible k-points) on 4 vCPUs (Intel Xeon), summing to 13 s.", "Together these used 11 vCPU-minutes."]}}